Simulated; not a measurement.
{"formula": "FeSi2", "space_group": "C2/m", "property": "magnetic moments under pressure", "method": {"name": "r²SCAN, from cells of slightly less and more volume with the shape and atoms relaxed, at 0 K", "program": "dft", "known_error": "In our tests of r²SCAN on three strongly magnetic metals, the net moment's fall with pressure was within 12% of the measured one in two of them, but three times too small in YFe₂, and in 29 crystals whose d ln m/d ln V was 1 or more, another meta-GGA found no magnetic order in half, and typically differed by a factor of two in the rest."}, "notes": ["The remaining notes are on the crystal's structure and ground state.", "r²SCAN puts the magnetic metals Cr, Fe and Co too low in energy beside many of their compounds, so one that has been made can seem unstable, most of all where that element is among its competing phases."], "caution": "The crystal's structure or ground state is in some doubt; see the notes after the results.", "values": {"log_moment_slope_with_log_volume": 13.4, "hydrostatic_bulk_modulus_GPa": 175}, "measured": ["Measured on FeSi2 (Cmce): bulk modulus 243.5 GPa."], "structure": {"cell": {"a": 8.35, "b": 2.814, "c": 7.014, "beta": 118.8}, "sites": [["Fe", "4i", 0.1512, 0, 0.1966], ["Si", "4i", 0.1491, 0, 0.5402], ["Si", "4i", 0.3957, 0, 0.1022]], "relaxed_in": "r²SCAN", "starting_structure": "a calculated one from the Alexandria database"}, "ground_state": {"method": "r²SCAN", "program": "dft", "energy_above_hull_meV_per_atom": 136, "magnetic_order": "ferromagnetic", "kind_of_order_is_decided_in_this_method": false}, "notes_on_the_results": {"notes": ["With 2% less and more volume (steps of 0.02 in ln V), and the shape and atoms relaxed, in the same magnetic order, the pressure changes by +3.69 and −3.31 GPa, which is a bulk modulus of 175 GPa. Each 1% of volume changes a by 0.20%, b by 0.48% and c by 0.30%, and the angles too.", "The integral of the spin density's size, which is 0.06 μB per atom, changes by −21.73% when squeezed and by +31.81% when stretched, so d ln m/d ln V is 13.38. The net moment changes by −0.019 and +0.028 μB per formula unit.", "The remaining notes are on the crystal's structure and ground state.", "The crystal lies 136 meV per atom above another structure of this formula, a measured one (COD 2106045) in space group Cmce.", "The magnetic order is undecided, since the lowest states are too close to rank with confidence. DFT often gives a metal weak moments that the real one lacks, so this one's may not be real."]}, "run_times": {"this_property": ["r²SCAN relaxation in a fixed cell, 10 runs (6 atoms, 1,200 k-points, spin-polarised): from 8 s (1 step) to 18 s (5 steps) on 16 vCPUs (AMD EPYC), summing to 2.3 min."]}}